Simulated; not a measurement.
{"series": "Core levels after adsorption of light diatomic gases on bare Rh(111)", "what_changes": "the molecule", "about": "These values are gathered from the members' own records, and the series may have further members that aren't given here. A pair of members is compared in the methods that have both. The methods disagree on it if two put it in opposite orders, each by more than any stated margin, and it's otherwise too close to tell if one is within that margin. Signs are counted likewise. A percentage is null where the mean size is within the margin. Agreement between methods doesn't show that they're right.", "quantities": [{"quantity": "shift from the substrate's own line, of a surface atom that the species has changed, in eV", "methods_and_checks": ["Plane-wave PAW DFT in VASP 6.6.1, as the difference of total energies with and without a core hole, corrected on a surface for the hole's periodic images. Each functional takes the same structure, which r²SCAN+rVV10 in our DFT code relaxed, mostly from a learned potential's proposal. Each element's binding energies are tied to one measured line, so the functionals' agreement on their size shows little, and it's their changes between members that test them. The runs have a frozen core, and on our test molecules r²SCAN's 2p shifts of Al, Si, P and S were on average 6 to 7% larger than all-electron PySCF's, by up to 0.6 eV, and some metals' were off by as large a share or more. A small shift whose initial- and final-state parts nearly cancel can be off by a larger one. A member with unlike atoms of an element gives the sort that its note names. Unless the quantity names an element, that atom can be of another element from one member to the next, as the one that binds comes first. Outside metals each face has its own zero, its vacuum level, so a change of binding energy between faces includes that of their potentials, and spectra wouldn't show it as it stands. Members can differ in their site and coverage, and their own records have the known errors."], "members": [{"member": "H2", "note": "3d5/2 of surface Rh bonded to 2 H and 9 Rh; its own record has a doubt", "r²SCAN": 0.19, "RPBE": 0.14, "PBEsol": 0.1}, {"member": "N2", "note": "3d5/2 of surface Rh bonded to 9 Rh, and to N of the species", "r²SCAN": 0.19, "RPBE": 0.15, "PBEsol": 0.13}, {"member": "CO", "note": "3d5/2 of surface Rh bonded to 9 Rh, and to C of the species", "r²SCAN": -0.33, "RPBE": -0.34, "PBEsol": -0.35}, {"member": "NO", "note": "3d5/2 of surface Rh bonded to 9 Rh, and to N of the species", "r²SCAN": -0.22, "RPBE": -0.23, "PBEsol": -0.23}, {"member": "O2", "note": "3d5/2 of surface Rh bonded to 9 Rh, and to O of the species", "r²SCAN": -0.18, "RPBE": -0.2, "PBEsol": -0.2}], "agreement": {"margin": 0.1, "all methods": {"on_each_member's_sign": {"agree": 4, "disagree": 0, "too_close_to_tell": 1}, "on_each_pair's_order": {"agree": 8, "disagree": 0, "too_close_to_tell": 2}}, "RPBE against r²SCAN": {"on_each_member's_sign": {"agree": 5, "disagree": 0}, "on_each_pair's_order": {"agree": 8, "disagree": 0, "too_close_to_tell": 2}, "mean_difference": -0.026, "mean_absolute_difference_as_percent_of_the_mean_size": 11.7, "mean_absolute_difference_in_changes_between_members_as_percent_of_their_mean_size": 7.6}, "PBEsol against r²SCAN": {"on_each_member's_sign": {"agree": 4, "disagree": 0, "too_close_to_tell": 1}, "on_each_pair's_order": {"agree": 8, "disagree": 0, "too_close_to_tell": 2}, "mean_difference": -0.04, "mean_absolute_difference_as_percent_of_the_mean_size": 18.0, "mean_absolute_difference_in_changes_between_members_as_percent_of_their_mean_size": 13.8}}}, {"quantity": "N 1s binding energy from the Fermi level, in eV", "methods_and_checks": ["Plane-wave PAW DFT in VASP 6.6.1, as the difference of total energies with and without a core hole, corrected on a surface for the hole's periodic images. Each functional takes the same structure, which r²SCAN+rVV10 in our DFT code relaxed, mostly from a learned potential's proposal. Each element's binding energies are tied to one measured line, so the functionals' agreement on their size shows little, and it's their changes between members that test them. The runs have a frozen core, and on our test molecules r²SCAN's 2p shifts of Al, Si, P and S were on average 6 to 7% larger than all-electron PySCF's, by up to 0.6 eV, and some metals' were off by as large a share or more. A small shift whose initial- and final-state parts nearly cancel can be off by a larger one. A member with unlike atoms of an element gives the sort that its note names. Unless the quantity names an element, that atom can be of another element from one member to the next, as the one that binds comes first. Outside metals each face has its own zero, its vacuum level, so a change of binding energy between faces includes that of their potentials, and spectra wouldn't show it as it stands. Members can differ in their site and coverage, and their own records have the known errors."], "members": [{"member": "N2", "note": "1s of N in N2, bonded to N, and to Rh of the surface", "r²SCAN": 400.54, "RPBE": 400.32, "PBEsol": 400.47}, {"member": "NO", "note": "1s of N in NO, bonded to O, and to 3 Rh of the surface", "r²SCAN": 400.3, "RPBE": 400.31, "PBEsol": 400.54}], "agreement": {"margin": 0.1, "all methods": {"on_each_member's_sign": {"agree": 2, "disagree": 0}, "on_each_pair's_order": {"agree": 0, "disagree": 0, "too_close_to_tell": 1}}, "RPBE against r²SCAN": {"on_each_member's_sign": {"agree": 2, "disagree": 0}, "on_each_pair's_order": {"agree": 0, "disagree": 0, "too_close_to_tell": 1}, "mean_difference": -0.105, "mean_absolute_difference_as_percent_of_the_mean_size": 0.0, "mean_absolute_difference_in_changes_between_members_as_percent_of_their_mean_size": 95.8}, "PBEsol against r²SCAN": {"on_each_member's_sign": {"agree": 2, "disagree": 0}, "on_each_pair's_order": {"agree": 0, "disagree": 0, "too_close_to_tell": 1}, "mean_difference": 0.085, "mean_absolute_difference_as_percent_of_the_mean_size": 0.0, "mean_absolute_difference_in_changes_between_members_as_percent_of_their_mean_size": 129.2}}}, {"quantity": "shift of the named atom's line from the free molecule's, in eV", "methods_and_checks": ["Plane-wave PAW DFT in VASP 6.6.1, as the difference of total energies with and without a core hole, corrected on a surface for the hole's periodic images. Each functional takes the same structure, which r²SCAN+rVV10 in our DFT code relaxed, mostly from a learned potential's proposal. Each element's binding energies are tied to one measured line, so the functionals' agreement on their size shows little, and it's their changes between members that test them. The runs have a frozen core, and on our test molecules r²SCAN's 2p shifts of Al, Si, P and S were on average 6 to 7% larger than all-electron PySCF's, by up to 0.6 eV, and some metals' were off by as large a share or more. A small shift whose initial- and final-state parts nearly cancel can be off by a larger one. A member with unlike atoms of an element gives the sort that its note names. Unless the quantity names an element, that atom can be of another element from one member to the next, as the one that binds comes first. Outside metals each face has its own zero, its vacuum level, so a change of binding energy between faces includes that of their potentials, and spectra wouldn't show it as it stands. Members can differ in their site and coverage, and their own records have the known errors."], "members": [{"member": "N2", "note": "1s of N in N2, bonded to N, and to Rh of the surface; counted from free N2's N bonded to N", "r²SCAN": -4.2, "RPBE": -4.39, "PBEsol": -4.13}, {"member": "CO", "note": "1s of C in CO, bonded to O, and to 3 Rh of the surface; counted from free CO's C bonded to O", "r²SCAN": -5.97, "RPBE": -5.95, "PBEsol": -5.72}], "agreement": {"margin": 0.1, "all methods": {"on_each_member's_sign": {"agree": 2, "disagree": 0}, "on_each_pair's_order": {"agree": 1, "disagree": 0}}, "RPBE against r²SCAN": {"on_each_member's_sign": {"agree": 2, "disagree": 0}, "on_each_pair's_order": {"agree": 1, "disagree": 0}, "mean_difference": -0.085, "mean_absolute_difference_as_percent_of_the_mean_size": 2.1, "mean_absolute_difference_in_changes_between_members_as_percent_of_their_mean_size": 11.9}, "PBEsol against r²SCAN": {"on_each_member's_sign": {"agree": 2, "disagree": 0}, "on_each_pair's_order": {"agree": 1, "disagree": 0}, "mean_difference": 0.16, "mean_absolute_difference_as_percent_of_the_mean_size": 3.1, "mean_absolute_difference_in_changes_between_members_as_percent_of_their_mean_size": 10.2}}}, {"quantity": "O 1s binding energy from the Fermi level, in eV", "methods_and_checks": ["Plane-wave PAW DFT in VASP 6.6.1, as the difference of total energies with and without a core hole, corrected on a surface for the hole's periodic images. Each functional takes the same structure, which r²SCAN+rVV10 in our DFT code relaxed, mostly from a learned potential's proposal. Each element's binding energies are tied to one measured line, so the functionals' agreement on their size shows little, and it's their changes between members that test them. The runs have a frozen core, and on our test molecules r²SCAN's 2p shifts of Al, Si, P and S were on average 6 to 7% larger than all-electron PySCF's, by up to 0.6 eV, and some metals' were off by as large a share or more. A small shift whose initial- and final-state parts nearly cancel can be off by a larger one. A member with unlike atoms of an element gives the sort that its note names. Unless the quantity names an element, that atom can be of another element from one member to the next, as the one that binds comes first. Outside metals each face has its own zero, its vacuum level, so a change of binding energy between faces includes that of their potentials, and spectra wouldn't show it as it stands. Members can differ in their site and coverage, and their own records have the known errors."], "members": [{"member": "CO", "note": "1s of O in CO, bonded to C", "r²SCAN": 530.32, "RPBE": 530.35, "PBEsol": 530.41}, {"member": "NO", "note": "1s of O in NO, bonded to N", "r²SCAN": 530.67, "RPBE": 530.74, "PBEsol": 530.84}, {"member": "O2", "note": "1s of O in O2, bonded to O, and to 2 Rh of the surface", "r²SCAN": 531.2, "RPBE": 531.34, "PBEsol": 531.55}], "agreement": {"margin": 0.1, "all methods": {"on_each_member's_sign": {"agree": 3, "disagree": 0}, "on_each_pair's_order": {"agree": 3, "disagree": 0}}, "RPBE against r²SCAN": {"on_each_member's_sign": {"agree": 3, "disagree": 0}, "on_each_pair's_order": {"agree": 3, "disagree": 0}, "mean_difference": 0.08, "mean_absolute_difference_as_percent_of_the_mean_size": 0.0, "mean_absolute_difference_in_changes_between_members_as_percent_of_their_mean_size": 12.5}, "PBEsol against r²SCAN": {"on_each_member's_sign": {"agree": 3, "disagree": 0}, "on_each_pair's_order": {"agree": 3, "disagree": 0}, "mean_difference": 0.203, "mean_absolute_difference_as_percent_of_the_mean_size": 0.0, "mean_absolute_difference_in_changes_between_members_as_percent_of_their_mean_size": 29.5}}}]}